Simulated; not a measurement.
{"formula": "BaAgScSe3", "space_group": "P2_1/m", "property": "relaxed structure and formation energy", "method": {"name": "r²SCAN+rVV10", "program": "dft", "known_error": "On compounds with a large volume per atom in our tests, it missed measured formation enthalpies by 0.06 eV per atom and volumes by 1.7% on average. Its competing phases and elements may have used one too. Put on one zero, their energies agreed within 0.13 meV per atom in nine of ten, but about one magnetic run in fifty ended in another state."}, "notes": ["A learned potential took the relaxation's first steps, and DFT finished it. No distortion of lower symmetry was looked for, except any that an order of spins or orbitals brings, so the crystal may be unstable against one.", "The hull is built from a list of measured and predicted phases of these elements, in the same method. Most of those were relaxed by a learned potential and then loosely by DFT, which in a few left the potential's cell as it was.", "In our tests the cohesive energies of 22 transition metals missed by 0.4 eV per atom on average, and a compound carries its elements' errors in proportion.", "A label such as Se1 counts that element's sites, in the structure's order.", "r²SCAN+rVV10 puts Cu's and Ag's filled d levels too high, so such a compound's gap is typically 0.6 to 1.1 eV too narrow, and can close."], "caution": "Some of these results are doubtful; see the notes after them.", "structure": {"cell": {"a": 8.223, "b": 4.133, "c": 9.457, "beta": 107.6}, "sites": [["Ag", "2e", 0.0871, 0.25, 0.0933], ["Ba", "2e", 0.2249, 0.25, 0.7607], ["Sc", "2e", 0.6813, 0.25, 0.6533], ["Se", "2e", 0.1038, 0.25, 0.3732], ["Se", "2e", 0.544, 0.25, 0.3568], ["Se", "2e", 0.7278, 0.25, 0.9533]], "relaxed_in": "r²SCAN+rVV10", "before_relaxation": {"source": "a calculated one from the Alexandria database", "space_group": "P2_1/m", "cell": {"a": 8.35, "b": 4.176, "c": 9.556, "beta": 107.5}, "sites": [["Ag", "2e", 0.0891, 0.25, 0.0952], ["Ba", "2e", 0.2214, 0.25, 0.7588], ["Sc", "2e", 0.6802, 0.25, 0.6541], ["Se", "2e", 0.1071, 0.25, 0.3744], ["Se", "2e", 0.5441, 0.25, 0.3574], ["Se", "2e", 0.7298, 0.25, 0.9537]]}}, "values": {"formation_energy_eV_per_atom": -1.69, "energy_above_hull_meV_per_atom": 0, "cohesive_energy_eV_per_atom": 4.64, "band_gap_eV": 0.89, "gap_is_direct": false, "least_direct_gap_eV": 1.0, "density_g_per_cm3": 5.71, "volume_Å3_per_atom": 25.53, "magnetic_order": "none", "dimensions_of_bonding": 3, "is_polar": false, "nearest_neighbours_Å": {"Ag–Se": 2.61, "Sc–Se": 2.69, "Ba–Se": 3.22}, "neighbours": {"Ag": "4 Se (1 at 2.61, 2 at 2.68 and 1 at 2.85 Å), 2 Ag at 2.81 Å and 2 Sc at 3.30 Å [AgSe₄ tetrahedron, angles 101 to 119°]", "Ba": "8 Se (7 at 3.22 to 3.49 and 1 at 3.98 Å) and 3 Ag (1 at 3.65 and 2 at 3.86 Å)", "Sc": "6 Se at 2.69 to 2.78 Å and 2 Ag at 3.30 Å [ScSe₆ octahedron, angles 83 to 102°]", "Se1": "1 Ag at 2.61 Å, 2 Sc at 2.78 Å and 3 Ba (2 at 3.33 and 1 at 3.49 Å)", "Se2": "3 Sc (1 at 2.69 and 2 at 2.76 Å) and 2 Ba at 3.22 Å", "Se3": "3 Ag (2 at 2.68 and 1 at 2.85 Å), 1 Sc at 2.75 Å and 3 Ba (2 at 3.33 and 1 at 3.98 Å)"}, "lowest_mixture_of_other_formulas": [{"formula": "BaSc2Se4", "space_group": "Pnma", "share_of_atoms": 0.583, "formation_energy_eV_per_atom": -2.143, "structure_is_by_analogy": true}, {"formula": "BaAg2Se2", "space_group": "Pnma", "share_of_atoms": 0.417, "formation_energy_eV_per_atom": -1.047, "structure_is_by_analogy": true}], "energy_above_that_mixture_meV_per_atom": -3}, "notes_on_the_results": {"notes": ["Through its 4 Se, Ag shares edges with 2 Ag, 3 Ba and 2 Sc, and corners with 2 Ag (Ag–Se–Ag 101°), 6 Ba and 1 Sc. Through its 8 Se, Ba shares faces with 2 Ba and 1 Sc, edges with 3 Ag, 4 Ba and 3 Sc, and corners with 6 Ag and 6 Sc. Through its 6 Se, Sc shares a face with 1 Ba, edges with 2 Ag, 3 Ba and 4 Sc, and corners with 1 Ag and 6 Ba.", "The formation energy is relative to fcc Ag, bcc Ba, hcp Sc (ferromagnetic in r²SCAN+rVV10, unlike the real metal; the moments lower that metal by about 40 meV per Sc atom) and trigonal Se.", "Another structure of this formula, one from OQMD in space group Pnma, lies 4 meV per atom below the crystal, which counts as a tie, and has nearly the same volume.", "No moments survive from a start with parallel spins.", "The band gap is indirect, from Γ to the zone-boundary point k = (0, 0, 0.5). The least direct gap lies at Γ. Here k is in the reciprocal axes of the conventional cell."]}, "run_times": {"relaxation_and_ground_state": ["The learned potential PET-MAD, first guess at the structure, which DFT may not use (12 atoms): 15 s on 4 vCPUs (AMD EPYC).", "r²SCAN+rVV10 single point (12 atoms, 36 k-points, spin-polarised): 22 s on 4 vCPUs (AMD EPYC).", "r²SCAN+rVV10 single point (12 atoms, 120 k-points): 7 s on 16 vCPUs (AMD EPYC).", "r²SCAN+rVV10 relaxation (12 atoms, 60 k-points, 6 steps): 15 s on 16 vCPUs (AMD EPYC).", "r²SCAN+rVV10 single point with band energies, 2 runs (12 atoms, 80 k-points): 9 s (bands at 21 k-points) and 18 s (bands at 141 k-points) on 16 vCPUs (AMD EPYC).", "Together these used 16 vCPU-minutes."]}}